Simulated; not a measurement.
{"formula": "CaAl2Si2O7(OH)2·H2O", "space_group": "Cmcm", "property": "the elastic constants, and the bulk, shear and Young's moduli", "method": {"name": "small strains, starting from the crystal as relaxed in MS2", "program": "VASP 6.6.1", "run_in": "MS2", "as_run": ["VASP strained the relaxed crystal, in MS2."], "in_general": "The cell is strained slightly along each independent direction, its atoms are relaxed, and the elastic constants are read from the stresses, in the ground state's own method and magnetic order. The moduli are Hill's means for a dense polycrystal at 0 K. They say how a perfect crystal gives at first, and nothing of when it yields or breaks. Our DFT code, VASP or ABINIT gives the forces and stresses, and our own scripts fit the constants to them. Outside our DFT code they also relax the atoms, and they correct VASP's stress for its cutoff."}, "notes": ["VASP strained the relaxed crystal, in MS2."], "caution": "Some of these results are doubtful; see the notes after them.", "structure": {"cell": {"a": 5.833, "b": 8.817, "c": 13.123}, "sites": [["Ca", "4c", 0, 0.1654, 0.25], ["Al", "8d", 0.25, 0.25, 0], ["H", "8f", 0, 0.0351, 0.5638], ["H", "8f", 0, 0.1664, 0.6887], ["Si", "8f", 0, 0.4821, 0.6325], ["O", "4c", 0, 0.45, 0.25], ["O", "4c", 0, 0.8954, 0.25], ["O", "8f", 0, 0.1432, 0.5518], ["O", "8f", 0, 0.36, 0.0651], ["O", "16h", 0.2297, 0.3818, 0.6154]], "relaxed_in": "MS2", "starting_structure": "a measured one from the Crystallography Open Database"}, "values": {"bulk_modulus_in_GPa": null, "shear_modulus_in_GPa": null, "Young's_modulus_in_GPa": null}, "notes_on_the_results": {"notes": ["Stiffness: a strain of about 1% moves atoms by up to 0.27 Å, too far for the stresses to be taken as linear in it, so there are no reliable elastic constants. The crystal is very soft along that motion, or unstable. Atoms of the site O2 move furthest, one of them roughly along a, under the strain ε₃ = −1%, ε₆ = +1.5% (x along a and y in the plane of a and b).", "A linear fit to the stresses all the same gives, in GPa, C₁₁ = 232, C₁₂ = 61.9, C₁₃ = 65.8, C₂₂ = 228, C₂₃ = 76.7, C₃₃ = 292, C₄₄ = 59.6, C₅₅ = 62.9, C₆₆ = −32.9 (atoms relaxed under strains of about 1%, x along a and y in the plane of a and b). By those the crystal would be mechanically unstable. These numbers may be far off, and don't count as results."]}, "run_times": {"this_calculation": ["The learned potential PET-OMat, finite-difference Hessian to precondition DFT's relaxation, 6 runs (38 atoms): 21 to 23 s each on 4 vCPUs (AMD EPYC), summing to 2.2 min.", "VASP, MS2 relaxation in a fixed cell for the elastic constants, 6 runs (38 atoms, 64 k-points): from 19 min (6 steps) to 41 min (10 steps) on 16 vCPUs, summing to 2.8 h.", "Together these used 45 vCPU-hours."]}}